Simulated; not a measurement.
{"formula": "LiTaO3", "space_group": "R3c", "property": "the elastic constants, and the bulk, shear and Young's moduli, in a hybrid", "method": {"name": "small strains in a hybrid, starting from the crystal as relaxed in B3LYP", "program": "dft", "run_in": "B3LYP", "as_run": ["The DFT code strained the relaxed crystal in B3LYP. Its stresses are corrected for a coarse k-mesh by runs of r²SCAN."], "in_general": "The crystal is strained slightly along each independent direction, in the hybrid that relaxed it and its own magnetic order. Each cell's atoms are relaxed on a coarse k-mesh, and r²SCAN's change of stress on a fine one corrects for that, except in a magnetic or correlated insulator, or where a strain nearly closes r²SCAN's gap. The moduli are Hill's means at 0 K. The DFT code relaxes the crystal and each strained cell's atoms, and gives the stresses. Our own scripts combine them and fit the constants."}, "notes": ["The DFT code strained the relaxed crystal in B3LYP. Its stresses are corrected for a coarse k-mesh by runs of r²SCAN."], "values": {"bulk_modulus_in_GPa": 129, "shear_modulus_in_GPa": 90, "Young's_modulus_in_GPa": 219}, "structure": {"cell": {"a": 5.174, "c": 13.91}, "sites": [["Li", "6a", 0, 0, 0], ["Ta", "6a", 0, 0, 0.2196], ["O", "18b", 0.0487, 0.342, 0.2888]], "relaxed_in": "B3LYP", "starting_structure": "a measured one from the Crystallography Open Database"}, "notes_on_the_results": {"notes": ["Elastic constants in GPa (atoms relaxed under strains of about 1%, x along a and y in the plane of a and b): C₁₁ = 236, C₁₂ = 52.0, C₁₃ = 78.9, C₃₃ = 276, C₄₄ = 89.9, C₁₄ = −7.4.", "A polycrystal, by Hill's mean: bulk modulus 129 GPa, shear modulus 89.8 GPa, Young's modulus 219 GPa, Poisson's ratio 0.22.", "Held at the hybrid's lattice and not its own, and with its atoms relaxed, r²SCAN gives a bulk modulus of 118 GPa and a shear modulus of 86.6 GPa."]}, "run_times": {"this_calculation": ["r²SCAN relaxation in a fixed cell for the elastic constants (10 atoms, 6×6×6 k-mesh, 5 steps): 22 s on 4 vCPUs (Intel Xeon).", "r²SCAN relaxation in a fixed cell for the elastic constants, 4 runs (10 atoms, 6×6×6 k-mesh): from 15 s (6 steps) to 19 s (7 steps) on 16 vCPUs, summing to 71 s.", "B3LYP relaxation in a fixed cell for the elastic constants, 4 runs (10 atoms, 3×3×3 k-mesh): from 11 s to 26 s (both of those: 5 steps) on 16 vCPUs, summing to 64 s.", "r²SCAN single point for the elastic constants, 8 runs (10 atoms): from 9 s (3×3×3 k-mesh) to 20 s (6×6×6 k-mesh) on 4 vCPUs (Intel Xeon), summing to 1.8 min.", "Together these used 45 vCPU-minutes."]}}